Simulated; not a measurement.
{"formula": "Y7NBr12", "space_group": "R-3", "property": "relaxed structure and formation energy", "method": {"name": "r²SCAN+rVV10", "program": "dft"}, "notes": ["A learned potential took the relaxation's first steps, and DFT finished it. No distortion of lower symmetry was looked for, except any that an order of spins or orbitals brings, so the crystal may be unstable against one.", "The hull is built from a list of measured and predicted phases of these elements, in the same method. Most of those were relaxed by a learned potential and then loosely by DFT, which in a few left the potential's cell as it was.", "In our tests the cohesive energies of 22 transition metals missed by 0.4 eV per atom on average, and a compound carries its elements' errors in proportion.", "The states at the Fermi level are averaged over about 0.1 eV.", "A label such as Y1 counts that element's sites, in the structure's order.", "The formation energy is relative to hcp Y (ferromagnetic in r²SCAN+rVV10, unlike the real metal; the moments lower that metal by about 40 meV per Y atom), N₂ molecules and solid Br₂.", "Our list of phases has no other structure of this formula, so none was compared."], "values": {"formation_energy_eV_per_atom": -1.922, "energy_above_hull_meV_per_atom": 34, "cohesive_energy_eV_per_atom": 4.57, "band_gap_eV": 0.0, "states_at_fermi_level_per_eV_per_atom": 0.33, "unenhanced_sommerfeld_coefficient_mJ_per_K2_per_mol_of_atoms": 0.79, "density_g_per_cm3": 4.83, "volume_Å3_per_atom": 27.42, "magnetic_order": "none", "dimensions_of_bonding": 3, "is_polar": false, "nearest_neighbours_Å": {"Y–N": 2.42, "Y–Br": 2.83}, "neighbours": {"Y1": "6 Br at 2.84 Å [YBr₆ octahedron, angles 87 to 93°]", "Y2": "1 N at 2.42 Å, 5 Br at 2.83 to 3.05 Å and 4 Y (2 at 3.40 and 2 at 3.43 Å) [YNBr₅ octahedron, angles 82 to 99°]", "N": "6 Y at 2.42 Å", "Br1": "3 Y (1 at 2.83, 1 at 2.84 and 1 at 3.05 Å)", "Br2": "3 Y (1 at 2.84 and 2 at 2.86 Å)"}, "lowest_mixture_of_other_formulas": [{"formula": "YBr2", "space_group": "P6_3/mmc", "share_of_atoms": 0.75, "formation_energy_eV_per_atom": -1.941, "structure_is_by_analogy": true}, {"formula": "Y2NBr2", "space_group": "R-3m", "share_of_atoms": 0.25, "formation_energy_eV_per_atom": -2.003, "structure_is_from": "our own calculations"}], "energy_above_that_mixture_meV_per_atom": 34}, "structure": {"cell": {"a": 14.153, "c": 9.484}, "sites": [["Y", "3a", 0, 0, 0], ["Y", "18f", 0.0439, 0.1568, 0.3541], ["N", "3b", 0, 0, 0.5], ["Br", "18f", 0.0203, 0.5868, 0.1654], ["Br", "18f", 0.053, 0.1887, 0.8376]], "relaxed_in": "r²SCAN+rVV10", "before_relaxation": {"source": "a calculated one from the Alexandria database", "space_group": "R-3", "cell": {"a": 14.476, "c": 9.678}, "sites": [["Y", "3a", 0, 0, 0], ["Y", "18f", 0.0426, 0.1544, 0.357], ["N", "3b", 0, 0, 0.5], ["Br", "18f", 0.0239, 0.5861, 0.1639], ["Br", "18f", 0.0511, 0.1833, 0.8351]]}}, "notes_on_the_results": {"notes": ["Through its 6 Br, Y1 shares edges with 6 Y. Through its 1 N and 5 Br, Y2 shares edges with 6 Y, and corners with 3 Y (Y–N/Br–Y 172 to 180°).", "No lower state came from starting with parallel spins. The first, coarse run had moments, which died in the relaxation."], "on_the_method": {"known_error": "On compounds with a large volume per atom in our tests, it missed measured formation enthalpies by 0.06 eV per atom and volumes by 1.7% on average. Its competing phases and elements may have used any of our builds. Put on one zero, their energies agreed within 0.13 meV per atom in nine of ten, but about one magnetic run in fifty ended in another state."}}, "run_times": {"relaxation_and_ground_state": ["The learned potential PET-MAD, first guess at the structure, which DFT may not use (20 atoms): 13 s on 4 vCPUs (AMD EPYC).", "r²SCAN+rVV10 single point, 4 runs (20 atoms): from 5 s (3×3×3 k-mesh, spin-polarised) to 18 s (32 k-points, spin-polarised, light settings) on 16 vCPUs, summing to 38 s.", "r²SCAN+rVV10 single point (20 atoms, 32 k-points, light settings): 22 s on 4 vCPUs (Intel Xeon).", "r²SCAN+rVV10 relaxation, 2 runs (20 atoms, 80 k-points, spin-polarised): 26 s (7 steps) and 51 s (5 steps) on 16 vCPUs.", "r²SCAN+rVV10 single point with band energies (20 atoms, 5×5×5 k-mesh, bands at 89 k-points): 23 s on 16 vCPUs (Intel Xeon).", "Together these used 39 vCPU-minutes."]}}